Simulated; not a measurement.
{"formula": "ScRhO3", "space_group": "P2_1/c", "property": "band gap under pressure", "method": {"name": "r²SCAN, from cells of slightly less and more volume with the shape and atoms relaxed, at 0 K", "program": "dft", "known_error": "In our tests of r²SCAN on nine mostly stiff crystals without moments, the gap's dE/d ln V was on average 1.0 eV from the measured one and its dE/dP 7 meV per GPa, though a soft crystal's error per GPa can be many times that."}, "notes": ["The remaining notes are on the crystal's structure and ground state.", "In our tests on compounds of Rh, Ir, Pd, Pt or Au with oxygen or a halogen, the gap in r²SCAN was typically 30 to 50% narrower than HSE06's, which may itself be too wide."], "structure": {"cell": {"a": 7.466, "b": 7.45, "c": 10.293, "beta": 133.11}, "sites": [["Sc", "4e", 0.0639, 0.2342, 0.2891], ["Sc", "4e", 0.432, 0.7409, 0.7252], ["Rh", "2a", 0, 0, 0], ["Rh", "2b", 0.5, 0, 0], ["Rh", "2c", 0, 0, 0.5], ["Rh", "2d", 0.5, 0, 0.5], ["O", "4e", 0.0734, 0.7483, 0.9643], ["O", "4e", 0.1471, 0.5452, 0.7535], ["O", "4e", 0.2139, 0.5985, 0.2535], ["O", "4e", 0.2923, 0.1009, 0.5456], ["O", "4e", 0.3484, 0.0361, 0.1081], ["O", "4e", 0.4251, 0.25, 0.3899]], "relaxed_in": "r²SCAN", "starting_structure": "a calculated one from the Materials Project"}, "values": {"gap_slope_with_pressure_meV_per_GPa": 13.4, "gap_slope_with_log_volume_eV": -2.82, "least_direct_gap_slope_with_log_volume_eV": -2.96, "hydrostatic_bulk_modulus_GPa": 211}, "ground_state": {"method": "r²SCAN", "program": "dft", "energy_above_hull_meV_per_atom": 2, "band_gap_eV": 1.53, "magnetic_order": "none"}, "notes_on_the_results": {"notes": ["With 2% less and more volume (steps of 0.02 in ln V), and the shape and atoms relaxed, the pressure changes by +4.36 and −4.08 GPa, which is a bulk modulus of 211 GPa. Each 1% of volume changes a by 0.32%, b by 0.39% and c by 0.45%, and the angles too.", "The r²SCAN gap changes by +57 meV when squeezed and by −56 meV when stretched, so dE/d ln V is −2.82 eV and dE/dP is 13.4 meV per GPa.", "The least direct gap changes by +60 meV when squeezed and by −59 meV when stretched, so its dE/d ln V is −2.96 eV and its dE/dP is 14.0 meV per GPa.", "The remaining notes are on the crystal's structure and ground state.", "An estimate puts this formula's other structure higher. It rests on a stored DFT result in the DFT code's r²SCAN+rVV10, shifted by a fit to the scale of the DFT code's r²SCAN. Only the shift depends on a structure that a learned potential relaxed."]}, "run_times": {"this_property": ["r²SCAN relaxation in a fixed cell, 7 runs (40 atoms, 96 k-points): from 30 s (1 step) to 66 s (5 steps) on 16 vCPUs (AMD EPYC), summing to 5.5 min.", "r²SCAN single point with band energies, 3 runs (40 atoms, 3×3×3 k-mesh, bands at 36 k-points): 15 to 19 s each on 16 vCPUs (AMD EPYC), summing to 52 s.", "Together these used 1.7 vCPU-hours."]}}